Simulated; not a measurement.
{"formula": "TaMnRuAl", "space_group": "P4mm", "property": "Mössbauer parameters", "of": {"nucleus": "99Ru"}, "method": {"name": "r²SCAN", "program": "dft", "known_error": "In our tests its isomer shifts missed 11 measured ones by 0.06 mm/s on average, of a range of 1.9."}, "notes": ["The parameters are for atoms at rest. Velocities are for the γ ray of 89.4 keV. The coupling is eQVzz, for the excited level's tabulated quadrupole moment Q of +231 mb (Stone, IAEA, INDC(NDS)-0833, 2021).", "The hyperfine field rests on the calculated magnetic order, leaves out its orbital and dipolar parts, which can be as large, and isn't given as a value. In our tests on two oxides, with parallel spins, it was 0.9 and 2.9 times the measured one.", "The isomer shift is against Ru metal, from the density at the nucleus by a straight line that is fitted to the measured shifts of 11 sites. Four of those are complex ions, which we calculated in salts of our own choice. We haven't compared this nucleus's calculated couplings with measured ones.", "Spin–orbit coupling is left out, which can move the gradients at and beside Ta. In our tests it moved some heavy elements' by next to nothing, and Bi's in Bi₂Se₃ by over half.", "The gradients are those of the magnetic state, whose order, uneven filling of the orbitals or slight distortion can give a site a gradient or an asymmetry that the structure's symmetry forbids.", "The remaining notes are on the crystal's structure and ground state.", "r²SCAN can give a metal moments that are too large, or that the real one lacks, and can choose the wrong order."], "caution": "The crystal's structure or ground state is in some doubt; see the notes after the results.", "values": {"sites": {"Ru": {"isomer_shift_mm_per_s": -0.2, "quadrupole_coupling_mm_per_s": -0.48, "Vzz_1e21_V_per_m2": -6.18, "asymmetry": 0.05, "Vzz_axis": "along c (towards a neighbouring Mn)", "contact_hyperfine_field_T": null}}}, "structure": {"cell": {"a": 3.094, "c": 6.024}, "sites": [["Ta", "1a", 0, 0, 0], ["Mn", "1b", 0.5, 0.5, 0.2548], ["Ru", "1b", 0.5, 0.5, 0.7417], ["Al", "1a", 0, 0, 0.4986]], "relaxed_in": "r²SCAN", "starting_structure": "a calculated one from the Alexandria database"}, "ground_state": {"method": "r²SCAN", "program": "dft", "energy_above_hull_meV_per_atom": 120, "magnetic_order": "antiferromagnetic"}, "notes_on_the_results": {"notes": ["At Ru the calculation gives a contact hyperfine field of size 2.3 T.", "By Löwdin's projections, Ru's d orbitals hold 7.48 electrons, and dxy + dx²−y² − (dxz + dyz)/2 − dz² is −0.09, with z along the axis of Vzz. These counts move charge from anions to cations, so they compare only between sites with like neighbours, and to about 0.03 electron. A positive imbalance makes Vzz more positive, but uneven p orbitals, which aren't counted, often outweigh it.", "The remaining notes are on the crystal's structure and ground state.", "In its magnetic order, a distortion strains the crystal by up to 0.4%, which is averaged out in the structure that is given."]}, "run_times": {"this_property": ["r²SCAN single point with electric field gradients, 2 runs (8 atoms, spin-polarised): 4.6 min (3,600 k-points) and 5.1 min (1,560 k-points) on 16 vCPUs (Intel Xeon).", "r²SCAN single point (8 atoms, 2,048 k-points, spin-polarised): 11 min on 16 vCPUs (Intel Xeon).", "Together these used 5.5 vCPU-hours."]}}